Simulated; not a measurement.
{"formula": "Ag4SF2", "space_group": "P2_1/m", "property": "optical response and colour of a metal", "method": {"name": "r²SCAN", "program": "dft", "known_error": "In our tests on 21 metals, its reflectance near 633 nm missed the measured one by 4 percentage points in the median, but by 19 to 28 in copper, TiN and AuAl₂, and in an earlier test by 38 in VN."}, "notes": ["The spectrum is that of independent particles, without local fields or spin–orbit coupling. The free electrons' damping isn't calculated, but taken as 0.1 eV. The transitions between bands are smeared by 0.1 eV, and their lifetimes, which would smooth peaks and dips, are left out.", "A reflectance is a flat surface's at normal incidence, and the colour is that of its mirror reflection in daylight. They and ε are means over polarisations. The film is free-standing and has that mean ε, and the sunlight is AM1.5G. The sphere is far smaller than the wavelength, and a value for a range is a mean over photon energy.", "r²SCAN puts the filled d bands of Ag too high, so any transitions from them begin too low, in a true metal by some tenths of an eV.", "The remaining notes are on the crystal's structure and ground state.", "r²SCAN puts Cu's and Ag's filled d levels too high, so such a compound's gap is typically 0.6 to 1.1 eV too narrow, and can close."], "caution": "Some of these results are doubtful; see the notes after them.", "structure": {"cell": {"a": 6.308, "b": 5.914, "c": 7.143, "beta": 114.11}, "sites": [["Ag", "2e", 0.2026, 0.25, 0.0752], ["Ag", "2e", 0.7208, 0.25, 0.8645], ["Ag", "4f", 0.2668, 0.0058, 0.612], ["S", "2e", 0.9908, 0.25, 0.7068], ["F", "2e", 0.4215, 0.25, 0.4073], ["F", "2e", 0.5845, 0.25, 0.0901]], "relaxed_in": "r²SCAN", "starting_structure": "a calculated one from the Alexandria database"}, "values": {"unscreened_plasma_energy_of_free_electrons_eV": null, "polarisation_of_plasmon_and_onset": "none, as they are those of the mean ε", "lowest_plasmon_eV": null, "interband_onset_eV": 0.51, "reflectance_percent": {"450 nm": 27, "550 nm": 24, "633 nm": 24, "650 nm": 24}, "permittivity_at_633_nm": {"ε1": 7.2, "ε2": 3.2}, "interband_ε2": {"0.5 eV": 0.96, "0.75 eV": 2.2, "1 eV": 2.4, "1.25 eV": 2.4, "1.5 eV": 2.6, "2 eV": 3.2, "3 eV": 6.0, "5 eV": 4.8}, "colour_CIELAB": {"L*": 56, "a*": 2, "b*": -4, "C*": 5}, "sunlight_absorbed_by_an_opaque_piece_percent": 75, "daylight_through_a_10_nm_film_percent": 66, "width_of_hyperbolic_range_eV": 0.0, "absorption_of_a_small_sphere_in_water_um2_per_um3": {"400 to 700 nm": 8.0, "700 to 1350 nm": 2.6}, "mean_interband_ε2_from_800_to_2500_nm": 2.2}, "ground_state": {"method": "r²SCAN", "program": "dft", "energy_above_hull_meV_per_atom": 47, "magnetic_order": "none"}, "notes_on_the_results": {"notes": ["In this method it is a semimetal, whose few free carriers depend on how the Fermi level is smeared. Their plasma energy comes out about 0.2 eV, which is too rough to count as a value, and the plasmon gets none either.", "Up to 8 eV, the mean ε₂ of the transitions between bands has a local peak of 6.0 at 3.0 eV. It first reaches 1 at 0.51 eV.", "At 633 nm, depending on the polarisation, the reflectance runs from 22 to 26%, a contrast of 4 points.", "The absorption of a small sphere of it in water has no strong, clear peak between 0.5 and 5 eV, but rises to 46 μm² per μm³ by 5 eV. The sphere's plasmon needs ε₁ near −3.5 and a small ε₂.", "The remaining notes are on the crystal's structure and ground state.", "Started from a learned potential's guess instead, DFT relaxes the crystal into another form, with space group Cmcm and 16.56 Å³ per atom, which is 6 meV per atom lower, and which the energy above the hull doesn't count."]}, "run_times": {"this_property": ["r²SCAN single point with independent-particle optics (14 atoms, 240 k-points, 120-point k-mesh for the optics, 169 bands, k·p interpolation between the k-points): 49 s on 16 vCPUs (AMD EPYC)."]}}